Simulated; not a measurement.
{"formula": "HfVF6", "space_group": "Fm-3m", "property": "surface energy and band edges", "of": {"face": "(1 0 0)", "termination": "half a plane of F, with HfVF4 at 2.00 Å, 2 F at 4.04 Å and HfVF4 at 6.07 Å beneath it as cut"}, "method": {"name": "r²SCAN+U (U = 1 eV on V) on a slab, with HSE06 for the band edges that are marked so", "program": "dft", "known_error": "Magnets with a gap are untested, and on ten faces of other crystals ionisation energies were on average 0.8 eV too low in r²SCAN and 0.4 eV off in HSE06, and up to 1.7 and 1.1 too low. No slab in those tests had a U."}, "notes": ["The slab was started in the crystal's magnetic order, and no other was tried at the face.", "The band edges are the crystal's own, and leave out the face's states in the gap.", "The moments are sizes, for each element's outermost atoms, however deep those lie. Each is within a sphere whose radius is about 0.4 of its atom's shortest bond, so a change in that bond at the face changes the value by that alone.", "The cut leaves half of one plane on each side, and a face that ends in a whole plane can have very different values.", "The cut breaks 6.0 V–F (2.07 Å) bonds per nm², for the two new faces together.", "With a U, the d or f electrons at a face may have several states, and no other was sought.", "The slab is bare and stoichiometric. A learned potential (PET-OMat) chose its cut and starting positions, from which r²SCAN+U relaxed it, with its middle held. A reconstruction may have been missed.", "The values leave out spin–orbit coupling.", "The remaining notes are on the crystal's structure and ground state.", "In our tests on five chlorides and bromides, the gap in r²SCAN with a U was up to 1.5 eV too narrow. We have tested no fluoride, whose gap may be several eV too narrow.", "r²SCAN+U can choose the wrong magnetic order, or give one to a crystal that really has none."], "structure": {"cell": {"a": 8.143}, "sites": [["Hf", "4a", 0, 0, 0], ["V", "4b", 0.5, 0.5, 0.5], ["F", "24e", 0.2456, 0, 0]], "relaxed_in": "r²SCAN+U (U = 1 eV on V)", "starting_structure": "a measured one from the Crystallography Open Database", "slab": {"atoms": 48, "thickness_A": 24.4, "surface_cell": {"a": 5.76, "b": 5.76, "gamma": 90.0}}}, "values": {"surface_energy_J_per_m2": 0.47, "ionisation_energy_eV": 5.3, "electron_affinity_eV": 2.23, "ionisation_energy_hse06_eV": 5.95, "electron_affinity_hse06_eV": 2.01, "gap_at_face_eV": 2.46, "empty_surface_states_below_conduction_bottom_eV": 0.61, "tensile_surface_stress_averaged_over_directions_N_per_m": 0.3, "outer_atoms_move_out_from_slab_middle_A": {"F": -0.01}, "moment_within_spheres_of_topmost_atoms_μB": {"V": 2.23}, "their_moment_within_spheres_in_the_crystal_μB": {"V": 2.27}}, "ground_state": {"method": "r²SCAN+U", "program": "dft", "energy_above_hull_meV_per_atom": 0, "magnetic_order": "antiferromagnetic"}, "run_times": {"this_property": ["The learned potential PET-OMat, first guess at the structure, which DFT may not use (16 atoms): 11 s on 4 vCPUs (AMD EPYC).", "The learned potential PET-OMat, screening and relaxations of candidate slabs, 3 runs (at most 96 atoms): from 1.7 min (1 face) to 6.7 min (8 faces) on 16 vCPUs (AMD EPYC), summing to 12 min.", "r²SCAN+U relaxation in a fixed cell, 4 runs (spin-polarised, cell with vacuum): from 23 s (32 atoms, 9 k-points, 4 steps) to 1.9 min (48 atoms, 4 k-points, 12 steps) on 16 vCPUs (AMD EPYC), summing to 3.6 min.", "r²SCAN+U single point, 4 runs (spin-polarised, cell with vacuum): from 19 s (32 atoms, 16 k-points) to 54 s (48 atoms, 12 k-points) on 16 vCPUs (AMD EPYC), summing to 2.5 min.", "r²SCAN+U single point, 4 runs (spin-polarised): from 14 s (16 atoms, 48 k-points) to 38 s (32 atoms, 9 k-points, cell with vacuum) on 4 vCPUs (AMD EPYC), summing to 95 s.", "r²SCAN+U single point with band energies (48 atoms, 16 k-points, bands at 17 k-points, spin-polarised, cell with vacuum): 59 s on 16 vCPUs (AMD EPYC).", "r²SCAN+U single point with band energies (16 atoms, 32 k-points, bands at 1 k-point, spin-polarised): 11 s on 4 vCPUs (AMD EPYC).", "HSE06 single point with band energies (16 atoms, 32 k-points, bands at 2 k-points, spin-polarised): 75 s on 16 vCPUs (Intel Xeon Platinum 8488C).", "HSE06 single point (32 atoms, 9 k-points, spin-polarised, cell with vacuum): 2.2 min on 16 vCPUs (AMD EPYC).", "Together these used 6.1 vCPU-hours.", "These runs were for 3 cuts of its faces together."]}}